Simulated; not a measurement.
{"series": "Pt(CH2)(CH3)*, on the clean faces of conductors", "what_changes": "the face", "about": "These values are gathered from the members' own records, and the series may have further members that aren't given here. A pair of members is compared in the methods that have both. The methods disagree on it if two put it in opposite orders, each by more than any stated margin, and it's otherwise too close to tell if one is within that margin. Signs are counted likewise. A percentage is null where the mean size is within the margin. Agreement between methods doesn't show that they're right.", "quantities": [{"quantity": "the energy of Pt(solid) + 2 CH4(g) → Pt(CH2)(CH3)* + 1.5 H2(g), in eV", "methods_and_checks": ["Plane-wave PAW DFT. rev-vdW-DF2 made the structures and vibrations, from starts that learned potentials proposed, and r²SCAN+rVV10, optB88-vdW and RPBE are single points on those structures. optB88-vdW is close kin to rev-vdW-DF2, so their agreement shows little, and RPBE has no dispersion, so it binds large fragments too weakly. A star marks what is adsorbed. Each fragment is alone in its cell on a clean face, where a film that grows is crowded and rough. Energies are electronic, with no zero-point energy unless they say so. Against 9 binding energies of H, O and small molecules on Ru, Rh and Ir, derived from measurements, the mean absolute error was 0.33 eV (29% of the mean size) in rev-vdW-DF2, 0.49 (43%) in r²SCAN+rVV10, 0.33 (29%) in optB88-vdW and 0.29 (25%) in RPBE. In rev-vdW-DF2, all of them were too strong. RPBE's error is mostly that of NH₃ and two alkanes, which it binds too weakly or not at all. In rev-vdW-DF2, 7 differences between them of over 0.2 eV (0.61 on average) were 25% off, and 100% had the right sign. So rev-vdW-DF2 missed our pass mark (0.2 eV and 25%, with differences under 50% off and 85% right in sign). Trends between faces are barely tested. No measured case had a halogen, a precursor or a large ligand, or was on Mo or a compound. In all 26 whole reactions that were checked against tabulated enthalpies (of metal halides, carbonyls and RuO₄), all four methods put the way from the gaseous precursor to the film too far uphill, by a mean 1.6 to 1.9 eV a molecule (47% to 57% of the mean size). Their spread doesn't show this error, and how it's shared among the steps is unknown."], "members": [{"member": "Pt(111)", "rev-vdW-DF2": 1.47, "r²SCAN+rVV10": 1.37, "optB88-vdW": 1.45, "RPBE": 2.05}, {"member": "PtSi(011)", "rev-vdW-DF2": 1.41, "r²SCAN+rVV10": 1.31, "optB88-vdW": 1.34, "RPBE": 1.69}], "agreement": {"margin": 0.05, "all methods but RPBE": {"on_each_member's_sign": {"agree": 2, "disagree": 0}, "on_each_pair's_order": {"agree": 1, "disagree": 0}}, "all methods": {"on_each_member's_sign": {"agree": 2, "disagree": 0}, "on_each_pair's_order": {"agree": 1, "disagree": 0}}, "r²SCAN+rVV10 against rev-vdW-DF2": {"on_each_member's_sign": {"agree": 2, "disagree": 0}, "on_each_pair's_order": {"agree": 1, "disagree": 0}, "mean_difference": -0.1, "mean_absolute_difference_as_percent_of_the_mean_size": 6.9, "mean_absolute_difference_in_changes_between_members_as_percent_of_their_mean_size": 0.0}, "optB88-vdW against rev-vdW-DF2": {"on_each_member's_sign": {"agree": 2, "disagree": 0}, "on_each_pair's_order": {"agree": 1, "disagree": 0}, "mean_difference": -0.045, "mean_absolute_difference_as_percent_of_the_mean_size": 3.1, "mean_absolute_difference_in_changes_between_members_as_percent_of_their_mean_size": 83.3}, "RPBE against rev-vdW-DF2": {"on_each_member's_sign": {"agree": 2, "disagree": 0}, "on_each_pair's_order": {"agree": 1, "disagree": 0}, "mean_difference": 0.43, "mean_absolute_difference_as_percent_of_the_mean_size": 29.9, "mean_absolute_difference_in_changes_between_members_as_percent_of_their_mean_size": 500.0}}}]}